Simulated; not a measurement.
{"formula": "IrCuZnGa", "space_group": "F-43m", "property": "orbital make-up of the electronic states", "method": {"name": "r²SCAN, with Löwdin's projections of the states", "program": "our DFT code", "known_error": "In our tests on 61 crystals, our DFT code and VASP agreed within 0.05 eV on a centre and 1 point on a share nine times in ten, but another choice of orbitals often changes a share by 10 to 60% of itself, and typically moves a centre by 0.1 eV, or by 0.3 for an early metal's d and 0.7 for a metal's p."}, "notes": ["Our DFT code projects the states on free atoms' orbitals, made orthogonal by Löwdin's method, and our own script averages over energy, so counts and shares are approximate.", "A shell's centre is the mean energy of the middle 80% of its filled states, over all its element's atoms, and its marks are the means around their 10% and 90% points. Its count includes its share of the bonds, so a formally empty shell has one too.", "In our tests against measurement (in arXiv:1505.05245 and arXiv:2007.11150), r²SCAN put the d states of Zn and Cd 1.6 to 3.2 eV too high.", "Energies are from the Fermi level, and states are counted down to −12 eV, or −17 for Zn 3d, Ga 4s and Ga 4p. A shell may have gaps between its marks, so its centre is a mean and needn't be a level. Weight in a distant band can pull a mark far out, and the centre too.", "Densities of states are of both spins, and are converged to about 5%, except beside narrow peaks and in dips. Those at the Fermi level are averaged over about 0.1 eV, so beside a steep edge they take in its tail.", "The rest of the states lies in shells that aren't named, such as most elements' outer s, or in no orbital, as between the atoms. Most metals' empty p shells aren't projected on, so their neighbours' counts and shares take in part of that weight.", "These states are calculated without spin–orbit coupling, which would split Ir 5d."], "values": {"filled_shells": {"Ir 5d": {"electrons_per_atom": 8.4, "centre_eV": -2.99, "lower_mark_eV": -5.9, "upper_mark_eV": -1.2}, "Cu 3d": {"electrons_per_atom": 9.8, "centre_eV": -3.55, "lower_mark_eV": -4.8, "upper_mark_eV": -2.4}, "Zn 3d": {"electrons_per_atom": 10.0, "centre_eV": -7.8, "lower_mark_eV": -8.1, "upper_mark_eV": -6.9}, "Ga 4s": {"electrons_per_atom": 1.3, "centre_eV": -7.99, "lower_mark_eV": -10.3, "upper_mark_eV": -3.6}, "Ga 4p": {"electrons_per_atom": 2.7, "centre_eV": -4.65, "lower_mark_eV": -8.3, "upper_mark_eV": -1.1}}, "states_at_the_fermi_level_per_eV_per_atom": 0.37, "mean_states_per_eV_per_atom_in_ranges_from_the_fermi_level": {"−1.5 to 0 eV": 0.34, "−0.3 to 0 eV": 0.34, "0 to 0.3 eV": 0.36, "0 to 1.5 eV": 0.3}, "shares_at_the_fermi_level_percent": {"Ir 5d": 43, "Ga 4p": 26, "Cu 3d": 8, "Ga 4s": 4, "Zn 3d": 1, "the rest": 19}, "states_at_the_fermi_level_per_eV_per_atom_of_its_element": {"Ir 5d": 0.64, "Cu 3d": 0.12, "Zn 3d": 0.013, "Ga 4s": 0.054, "Ga 4p": 0.38}}, "structure": {"cell": {"a": 5.979}, "sites": [["Ir", "4a", 0, 0, 0], ["Cu", "4b", 0.5, 0.5, 0.5], ["Zn", "4c", 0.25, 0.25, 0.25], ["Ga", "4d", 0.75, 0.75, 0.75]], "relaxed_in": "r²SCAN", "starting_structure": "a calculated one from the Alexandria database"}, "ground_state": {"method": "r²SCAN", "program": "our DFT code", "energy_above_hull_meV_per_atom": 75, "magnetic_order": "none"}, "notes_on_the_results": {"notes": ["Within 1.5 eV of the Fermi level the density of states, per eV and atom and averaged over about 0.1 eV, is highest (0.50) at the lower end of that range. Within 1.5 eV of the Fermi level it is lowest (0.25) at +1.35 eV."]}, "run_times": {"this_property": ["Our DFT code, r²SCAN single point with density of states (4 atoms, 10×10×10 k-mesh, 19×19×19 k-mesh for the density of states): 18 s on 4 vCPUs (Intel Xeon)."]}}